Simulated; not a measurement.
{"formula": "SrYMg2Au4", "space_group": "R-3m", "property": "optical response and colour of a metal", "method": {"name": "r²SCAN", "program": "dft", "known_error": "In our tests on 21 metals, its reflectance near 633 nm missed the measured one by 4 percentage points in the median, but by 19 to 28 in copper, TiN and AuAl₂, and in an earlier test by 38 in VN."}, "notes": ["The spectrum is that of independent particles, without local fields or spin–orbit coupling. The free electrons' damping isn't calculated, but taken as 0.1 eV. The transitions between bands are smeared by 0.1 eV, and their lifetimes, which would smooth peaks and dips, are left out.", "A reflectance is a flat surface's at normal incidence, and the colour is that of its mirror reflection in daylight. They and ε are means over polarisations. The film is free-standing and has that mean ε, and the sunlight is AM1.5G. The sphere is far smaller than the wavelength, and a value for a range is a mean over photon energy.", "r²SCAN puts the filled d bands of Au too high, so any transitions from them begin too low, in a true metal by some tenths of an eV.", "The lowest plasmon is taken as the first energy at which ε₁ rises through zero with an ε₂ under 2, or under 5 if that zero is sharp. The strongest peak of energy loss can lie far higher. Over 8 eV ε₁ often grazes zero, so the plasmon can be many eV wide, and another zero could have counted. Its energy hasn't been tested against measurement."], "structure": {"cell": {"a": 4.674, "c": 28.902}, "sites": [["Sr", "3a", 0, 0, 0], ["Y", "3b", 0, 0, 0.5], ["Mg", "6c", 0, 0, 0.2432], ["Au", "6c", 0, 0, 0.1147], ["Au", "6c", 0, 0, 0.3989]], "relaxed_in": "r²SCAN", "starting_structure": "a calculated one from the Alexandria database"}, "values": {"unscreened_plasma_energy_of_free_electrons_eV": 5.1, "least_unscreened_plasma_energy_over_polarisations_eV": 3.44, "polarisation_of_plasmon_and_onset": "across c", "lowest_plasmon_eV": 9.19, "interband_onset_eV": null, "reflectance_percent": {"450 nm": 48, "550 nm": 65, "633 nm": 66, "650 nm": 66}, "permittivity_at_633_nm": {"ε1": -8.2, "ε2": 11}, "interband_ε2": {"0.5 eV": 84, "0.75 eV": 31, "1 eV": 15, "1.25 eV": 13, "1.5 eV": 14, "2 eV": 11, "3 eV": 5.9, "5 eV": 4.6}, "plasmonic_quality_−ε1/ε2_at_633_nm": 0.74, "colour_CIELAB": {"L*": 84, "a*": -5, "b*": 14, "C*": 15}, "sunlight_absorbed_by_an_opaque_piece_percent": 31, "daylight_through_a_10_nm_film_percent": 39, "width_of_hyperbolic_range_eV": 0.0, "absorption_of_a_small_sphere_in_water_um2_per_um3": {"400 to 700 nm": 35, "700 to 1350 nm": 5.0}, "mean_interband_ε2_from_800_to_2500_nm": 26}, "ground_state": {"method": "r²SCAN", "program": "dft", "energy_above_hull_meV_per_atom": 42, "magnetic_order": "none"}, "notes_on_the_results": {"notes": ["The free electrons' plasma energy is 5.10 eV (5.7 across c and 3.4 along c). The plasmon is given for light polarised across c, where the crystal conducts best. That polarisation's ε₁ first rises through zero at 3.64 eV, but with an ε₂ of 4.8 that is too damped to count as a plasmon. With such a loss a zero counts only if its width is under a fifth of its energy, and this one's width is 1.64 eV. The lowest zero that is sharp, or has little loss, is the plasmon at 9.19 eV.", "For light polarised across c, the ε₂ of the transitions between bands is already over 1 at 0.3 eV, the lowest energy that is looked at, so no onset is given. A clear window, in which it stays under 1 just above the plasmon, is looked for only where the plasmon lies under 5 eV.", "At 633 nm, by axis, ε is −11 + 8.8i across c and −3.2 + 16i along c. Depending on the polarisation, it reflects 71% across c and 54% along c, a contrast of 17 points.", "Between 0.5 and 5 eV, a small sphere of it in water absorbs with its most prominent peak at 2.72 eV, where its cross-section for each volume is 60 μm² per μm³ and ε is −3.1 + 4.1i for the polarisation that absorbs most. By 5 eV that cross-section has risen further, to 76. The sphere's plasmon needs ε₁ near −3.5 and a small ε₂.", "From 4.87 eV to 5.54 eV, ε₁ is negative for one polarisation and positive for another, and that is the widest of several such stretches. But to count as hyperbolic it has to be larger in size than ε₂ in both, and no such range is 0.05 eV wide. Within that stretch it comes nearest at 5.26 eV, where ε is −0.79 + 4.9i across c and 0.76 + 4.8i along c."]}, "run_times": {"this_property": ["r²SCAN single point with independent-particle optics (8 atoms, 392 k-points, 122 bands, k·p interpolation between the k-points): 1.9 min on 4 vCPUs (Intel Xeon)."]}}